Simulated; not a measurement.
{"series": "MoO(C6H6)* (C6H6 is benzene, C6H6), on the clean faces of conductors", "what_changes": "the face", "about": "These values are gathered from the members' own records, and the series may have further members that aren't given here. A pair of members is compared in the methods that have both. The methods disagree on it if two put it in opposite orders, each by more than any stated margin, and it's otherwise too close to tell if one is within that margin. Signs are counted likewise. A percentage is null where the mean size is within the margin. Agreement between methods doesn't show that they're right.", "quantities": [{"quantity": "the energy of Mo(solid) + 6 CH4(g) + H2O(g) → MoO(C6H6)* + 10 H2(g), in eV", "methods_and_checks": ["Plane-wave PAW DFT. rev-vdW-DF2 made the structures and vibrations, from starts that learned potentials proposed, and r²SCAN+rVV10, optB88-vdW and RPBE are single points on those structures. optB88-vdW is close kin to rev-vdW-DF2, so their agreement shows little, and RPBE has no dispersion, so it binds large fragments too weakly. A star marks what is adsorbed. Each fragment is alone in its cell on a clean face, where a film that grows is crowded and rough. Energies are electronic, with no zero-point energy unless they say so. Against 9 binding energies of H, O and small molecules on Ru, Rh and Ir, derived from measurements, the mean absolute error was 0.33 eV (29% of the mean size) in rev-vdW-DF2, 0.49 (43%) in r²SCAN+rVV10, 0.33 (29%) in optB88-vdW and 0.29 (25%) in RPBE. In rev-vdW-DF2, all of them were too strong. RPBE's error is mostly that of NH₃ and two alkanes, which it binds too weakly or not at all. In rev-vdW-DF2, 7 differences between them of over 0.2 eV (0.61 on average) were 25% off, and 100% had the right sign. So rev-vdW-DF2 missed our pass mark (0.2 eV and 25%, with differences under 50% off and 85% right in sign). Trends between faces are barely tested. No measured case had a halogen, a precursor or a large ligand, or was on Mo or a compound. In all 26 whole reactions that were checked against tabulated enthalpies (of metal halides, carbonyls and RuO₄), all four methods put the way from the gaseous precursor to the film too far uphill, by a mean 1.6 to 1.9 eV a molecule (47% to 57% of the mean size). Their spread doesn't show this error, and how it's shared among the steps is unknown."], "members": [{"member": "Mo(110)", "note": "It has a ring that lies on the slab, and holds its Mo by only one carbon, so it's well on the way to splitting.", "rev-vdW-DF2": 3.29, "r²SCAN+rVV10": 3.85, "optB88-vdW": 3.31, "RPBE": 6.02}, {"member": "Mo(111)", "rev-vdW-DF2": 2.81, "r²SCAN+rVV10": 3.39, "optB88-vdW": 2.85, "RPBE": 5.23}, {"member": "Mo(321)", "note": "It has a ring that lies on the slab, and holds its Mo by only one carbon, so it's well on the way to splitting.", "rev-vdW-DF2": 2.22, "r²SCAN+rVV10": 2.67, "optB88-vdW": 2.28, "RPBE": 4.82}], "agreement": {"margin": 0.05, "all methods but RPBE": {"on_each_member's_sign": {"agree": 3, "disagree": 0}, "on_each_pair's_order": {"agree": 3, "disagree": 0}}, "all methods": {"on_each_member's_sign": {"agree": 3, "disagree": 0}, "on_each_pair's_order": {"agree": 3, "disagree": 0}}, "r²SCAN+rVV10 against rev-vdW-DF2": {"on_each_member's_sign": {"agree": 3, "disagree": 0}, "on_each_pair's_order": {"agree": 3, "disagree": 0}, "mean_difference": 0.53, "mean_absolute_difference_as_percent_of_the_mean_size": 19.1, "mean_absolute_difference_in_changes_between_members_as_percent_of_their_mean_size": 12.1}, "optB88-vdW against rev-vdW-DF2": {"on_each_member's_sign": {"agree": 3, "disagree": 0}, "on_each_pair's_order": {"agree": 3, "disagree": 0}, "mean_difference": 0.04, "mean_absolute_difference_as_percent_of_the_mean_size": 1.4, "mean_absolute_difference_in_changes_between_members_as_percent_of_their_mean_size": 3.7}, "RPBE against rev-vdW-DF2": {"on_each_member's_sign": {"agree": 3, "disagree": 0}, "on_each_pair's_order": {"agree": 3, "disagree": 0}, "mean_difference": 2.58, "mean_absolute_difference_as_percent_of_the_mean_size": 93.1, "mean_absolute_difference_in_changes_between_members_as_percent_of_their_mean_size": 29.0}}}]}